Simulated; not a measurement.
{"formula": "C15H10Cl2N4O2", "space_group": "P-1", "property": "band gap", "method": {"name": "HSE06, without phonons or spin–orbit coupling, but for the values that name the coupling", "program": "dft", "known_error": ""}, "notes": ["Coordinates of k are in the reciprocal axes of the conventional cell."], "values": {"band_gap_eV": 3.59, "gap_type": "direct", "valence_top_at": "Γ", "conduction_bottom_at": "Γ", "least_direct_gap_eV": 3.59, "band_gap_with_spin_orbit_eV": 3.59}, "structure": {"cell": {"a": 6.793, "b": 7.708, "c": 14.227, "alpha": 101.37, "beta": 101.31, "gamma": 91.09}, "sites": [["C", "2i", 0.042, 0.1622, 0.1164], ["C", "2i", 0.1773, 0.1986, 0.2067], ["C", "2i", 0.1901, 0.2236, 0.3782], ["C", "2i", 0.2107, 0.4065, 0.4056], ["C", "2i", 0.2159, 0.1144, 0.4459], ["C", "2i", 0.2578, 0.4856, 0.505], ["C", "2i", 0.262, 0.1965, 0.544], ["C", "2i", 0.2665, 0.2963, 0.0495], ["C", "2i", 0.2751, 0.683, 0.5362], ["C", "2i", 0.2827, 0.3794, 0.5745], ["C", "2i", 0.3008, 0.7711, 0.209], ["C", "2i", 0.3477, 0.0622, 0.7753], ["C", "2i", 0.352, 0.822, 0.128], ["C", "2i", 0.3987, 0.325, 0.1397], ["C", "2i", 0.4019, 0.1219, 0.6966], ["H", "2i", 0.1021, 0.9089, 0.8925], ["H", "2i", 0.1278, 0.7372, 0.5198], ["H", "2i", 0.189, 0.4886, 0.3512], ["H", "2i", 0.1968, 0.9717, 0.4229], ["H", "2i", 0.2031, -0.0083, 0.7652], ["H", "2i", 0.2489, 0.7957, 0.0576], ["H", "2i", 0.3049, 0.3383, 0.9868], ["H", "2i", 0.3176, 0.4402, 0.6516], ["H", "2i", 0.3355, 0.724, 0.6145], ["H", "2i", 0.3732, 0.7413, 0.4969], ["O", "2i", 0.1226, 0.1378, 0.2811], ["O", "2i", 0.2682, 0.0866, 0.6109], ["N", "2i", 0.0878, 0.2129, 0.0393], ["N", "2i", 0.3567, 0.2795, 0.2183], ["N", "2i", 0.4208, 0.7963, 0.2959], ["N", "2i", 0.4701, 0.0923, 0.8623], ["Cl", "2i", 0.0629, 0.6709, 0.1978], ["Cl", "2i", 0.3625, 0.5769, 0.85]], "relaxed_in": "r²SCAN+rVV10", "starting_structure": "a measured one from the Crystallography Open Database"}, "ground_state": {"method": "r²SCAN+rVV10", "program": "dft", "energy_above_hull_meV_per_atom": 355, "band_gap_eV": 2.79, "magnetic_order": "none"}, "notes_on_the_results": {"notes": ["The conduction bands are as low at a point near k = (0.08, 0.24, −0.28), to within 0.01 eV.", "Spin–orbit coupling doesn't change the gap in r²SCAN on this structure, and so is taken not to change HSE06's.", "The remaining notes are on the crystal's structure and ground state.", "Its volume ends 5% smaller than in the measured structure from which it began. The calculation leaves out thermal and zero-point expansion."]}, "run_times": {"this_property": ["HSE06 single point with band energies (66 atoms, 12 k-points, bands at 7 k-points): 54 s on 32 vCPUs (Intel Xeon).", "r²SCAN single point, 2 runs (66 atoms): 13 s (18 k-points) and 40 s (72 k-points) on 16 vCPUs (Intel Xeon).", "r²SCAN single point with band energies, 2 runs (66 atoms, 18 k-points): 11 s (bands at 32 k-points) and 52 s (bands at 96 k-points) on 16 vCPUs.", "r²SCAN+SOC single point with band energies (66 atoms, 18 k-points, with a search for the band edges over many further k-points): 66 s on 16 vCPUs (Intel Xeon).", "Together these used 77 vCPU-minutes.", "Of these, the runs added for a study of the band edges with spin–orbit coupling (methods run: r²SCAN, r²SCAN+SOC) used 49 vCPU-minutes.", "A calculation may also rest on runs that weren't added for it."]}}